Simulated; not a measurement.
{"formula": "MgZn3F8", "space_group": "Cm", "property": "Seebeck coefficient against doping and temperature", "of": {"carriers": "holes"}, "method": {"name": "Boltzmann equation at a constant relaxation time, on r²SCAN's bands with spin–orbit coupling", "program": "The DFT code and BoltzTraP2 26.3.1", "known_error": "In our only tests with gaps over 1 eV in r²SCAN, on three oxides and TiCoSb, whose gaps reach 2.2 eV, it fell short of all 14 measured coefficients, typically by a third."}, "notes": ["BoltzTraP2 interpolated the bands from 192 k-points that symmetry leaves distinct, and misses further points near the edges by about 1 meV.", "Each mass is that of one parabolic band with as many holes and the same conductivity or Seebeck coefficient.", "While one sign of carrier conducts, the coefficient depends on how the relaxation time changes with energy, and not on its length. The second set of values has scattering in proportion to the density of states, which in doped crystals missed measurements by more, nearly always falling short, and sometimes had the wrong sign.", "Doping only moves the Fermi level in the static crystal's bands, which is crude at 10²¹ per cm³. Phonon drag and polarons are left out, and whether the crystal can be so doped or so heated isn't calculated.", "The remaining notes are on the crystal's structure and ground state.", "The gap of a halide in r²SCAN is typically 25 to 35% too narrow, by our tests."], "caution": "Some of these results are doubtful; see the notes after them.", "structure": {"cell": {"a": 12.755, "b": 3.901, "c": 6.671, "beta": 106.92}, "sites": [["Mg", "2a", 0, 0, 0], ["Zn", "2a", 0.1008, 0, 0.5893], ["Zn", "2a", 0.2994, 0, 0.0063], ["Zn", "2a", 0.3992, 0, 0.5939], ["F", "2a", 0.0616, 0, 0.2927], ["F", "2a", 0.1359, 0, 0.9172], ["F", "2a", 0.2637, 0, 0.6822], ["F", "2a", 0.3294, 0, 0.3028], ["F", "2a", 0.468, 0, 0.9502], ["F", "2a", 0.5605, 0, 0.5982], ["F", "2a", 0.8415, 0, 0.0003], ["F", "2a", 0.9359, 0, 0.6655]], "relaxed_in": "r²SCAN", "starting_structure": "a calculated one from the Alexandria database"}, "values": {"net_doping_per_cm3": [1e+18, 1e+19, 1e+20, 1e+21], "seebeck_coefficient_microvolt_per_K": {"300 K": [706, 508, 309, 114], "600 K": [763, 565, 366, 169], "900 K": [799, 600, 402, 205]}, "seebeck_coefficient_with_scattering_by_density_of_states_microvolt_per_K": {"300 K": [697, 498, 300, 104], "600 K": [743, 545, 346, 145], "900 K": [773, 575, 376, 176]}, "seebeck_coefficient_by_axis_microvolt_per_K": {"best conducting": {"300 K": [704, 505, 307, 111], "600 K": [757, 558, 360, 161], "900 K": [786, 588, 389, 190]}, "second": {"300 K": [710, 511, 313, 118], "600 K": [771, 573, 375, 179], "900 K": [816, 617, 419, 224]}, "third": {"300 K": [761, 563, 366, 175], "600 K": [855, 657, 458, 260], "900 K": [882, 684, 485, 283]}}, "conductivity_over_relaxation_time_1e18_per_ohm_m_s": {"300 K": [0.0067, 0.067, 0.67, 6.4], "600 K": [0.006, 0.06, 0.59, 5.6], "900 K": [0.005, 0.05, 0.5, 4.7]}, "conductivity_over_relaxation_time_by_axis_1e18_per_ohm_m_s": {"best conducting": {"300 K": [0.014, 0.14, 1.3, 13], "600 K": [0.012, 0.12, 1.1, 11], "900 K": [0.0093, 0.093, 0.93, 8.5]}, "second": {"300 K": [0.0066, 0.066, 0.65, 6.4], "600 K": [0.006, 0.06, 0.6, 5.8], "900 K": [0.0054, 0.054, 0.54, 5.1]}, "third": {"300 K": [0.00017, 0.0017, 0.017, 0.22], "600 K": [0.00028, 0.0028, 0.028, 0.33], "900 K": [0.00036, 0.0036, 0.036, 0.39]}}, "fermi_level_below_the_valence_band_top_eV": {"300 K": [-0.16, -0.1, -0.04, 0.05], "600 K": [-0.36, -0.24, -0.12, 0.02], "900 K": [-0.58, -0.4, -0.22, -0.03]}, "conductivity_mass_in_electron_masses": {"300 K": [4.2, 4.2, 4.2, 4.4], "600 K": [4.7, 4.7, 4.8, 5.0], "900 K": [5.6, 5.6, 5.6, 6.0]}, "seebeck_mass_in_electron_masses": {"300 K": [5.2, 5.2, 5.1, 4.2], "600 K": [4.0, 4.0, 4.0, 3.7], "900 K": [3.5, 3.5, 3.5, 3.3]}, "highest_power_factor_over_relaxation_time_1e10_W_per_m_K2_s": {"300 K": 9.7, "600 K": 16, "900 K": 20}, "doping_at_that_power_factor_per_cm3": {"300 K": 5e+20, "600 K": 9e+20, "900 K": 1e+21}, "seebeck_coefficient_at_that_power_factor_microvolt_per_K": {"300 K": 171, "600 K": 179, "900 K": 205}, "gap_of_these_bands_eV": 4.77}, "ground_state": {"method": "r²SCAN", "program": "dft", "energy_above_hull_meV_per_atom": 68, "magnetic_order": "none"}, "notes_on_the_results": {"notes": ["The bands have a gap of 4.77 eV, against a gap of 4.78 eV without spin–orbit coupling.", "Within 0.3 eV of their top, the valence bands have maxima at the zone-boundary point k = (0.5, 0.5, −0.5) (one valley) and at the zone-boundary point k = (0.5, 0.5, −0.5) (one valley, 0.23 eV lower). Here k is in the reciprocal axes of the conventional cell. Valleys with a barrier of under 15 meV between them count as one.", "The values without an axis are for grains of all orientations side by side. In so low a symmetry the axes are the conductivity's principal ones, which are found anew at each doping and temperature. It can conduct under 5% as well along the third as it does at best, so the coefficient there is of little use.", "The highest power factor is sought among the dopings of 10¹⁷ to 10²¹ per cm³ that give the coefficient the carriers' own sign, and leave the Fermi level within 0.5 eV of the gap. At 900 K it is still rising at one of those limits."]}, "run_times": {"this_property": ["r²SCAN+SOC single point with band energies, 3 runs (12 atoms, 72 k-points): from 12 s (bands at 72 k-points) to 25 s (bands at 118 k-points) on 16 vCPUs, summing to 57 s.", "BoltzTraP2, band interpolation and Boltzmann transport (12 atoms, 18 bands, 192 irreducible k-points): 8 s on 4 vCPUs (AMD EPYC).", "BoltzTraP2, band interpolation and search for valleys (12 atoms, 18 bands, 192 irreducible k-points): 3 s on 4 vCPUs (AMD EPYC).", "Together these used 16 vCPU-minutes."]}}